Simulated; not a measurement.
{"formula": "Tm2O3", "space_group": "Ia-3", "property": "band gap under pressure", "method": {"name": "r²SCAN, from cells of slightly less and more volume with the shape and atoms relaxed, at 0 K", "program": "our DFT code", "known_error": "In our tests of r²SCAN on nine mostly stiff crystals without moments, the gap's dE/d ln V was on average 1.0 eV from the measured one and its dE/dP 7 meV per GPa, though a soft crystal's error per GPa can be many times that; none of those tests used our PAW files with 4f in the core."}, "notes": ["With 4f held in the core, the band edges are those of the other electrons, and the real crystal may have a 4f level between them.", "The remaining notes are on the crystal's structure and ground state.", "Tm is calculated as trivalent, with its 4f electrons held in the core, so their moment and levels are left out. Its PAW file is pslibrary's, regenerated with an added f projector that was set by agreement with VASP.", "Tm's empty 4f level may really lie below the conduction band, and narrow the gap.", "The gap in r²SCAN is usually too narrow, unless a real 4f level lies inside it."], "caution": "The crystal's structure or ground state is in some doubt; see the notes after the results.", "structure": {"cell": {"a": 10.385}, "sites": [["Tm", "8a", 0, 0, 0], ["Tm", "24d", 0.2833, 0, 0.25], ["O", "48e", 0.0979, 0.1412, 0.6299]], "relaxed_in": "r²SCAN", "starting_structure": "a measured one from the Crystallography Open Database"}, "values": {"gap_slope_with_pressure_meV_per_GPa": 26.9, "gap_slope_with_log_volume_eV": -4.47, "least_direct_gap_slope_with_log_volume_eV": -4.63, "hydrostatic_bulk_modulus_GPa": 166}, "measured": ["The measured bulk modulus is 149 GPa, from the equation of state (quoted by Ibáñez et al., Inorganic Chemistry, 2020).", "A bulk modulus that is fitted to volumes under pressure depends on how fast the fit lets it rise with pressure, and can be off by several per cent. At room temperature it also tends to lie below its value at 0 K.", "Measured: bulk modulus 130.14 GPa (Mn2O3 type, polycrystal, 293 K, adiabatic, 96% dense, resonance).", "Measured: bulk modulus 147 GPa (polycrystal, compiled measured moduli)."], "ground_state": {"method": "r²SCAN", "program": "our DFT code", "energy_above_hull_meV_per_atom": 0, "band_gap_eV": 4.63, "magnetic_order_without_4f_moments": "none"}, "notes_on_the_results": {"notes": ["With 2% less and more volume (steps of 0.02 in ln V), and the shape and atoms relaxed, the pressure changes by +3.46 and −3.18 GPa, which is a bulk modulus of 166 GPa.", "The r²SCAN gap changes by +90 meV when squeezed and by −89 meV when stretched, so dE/d ln V is −4.47 eV and dE/dP is 26.9 meV per GPa.", "The least direct gap changes by +93 meV when squeezed and by −92 meV when stretched, so its dE/d ln V is −4.63 eV and its dE/dP is 27.9 meV per GPa.", "The remaining notes are on the crystal's structure and ground state.", "Learned potentials relaxed some other structures of this formula and put them higher, and DFT didn't calculate them, so one may still be lower."]}, "run_times": {"this_property": ["Our DFT code, r²SCAN relaxation in a fixed cell, 3 runs (40 atoms, 5×5×5 k-mesh): from 19 s (2 steps) to 31 s (4 steps) on 16 vCPUs (AMD EPYC), summing to 80 s.", "Our DFT code, r²SCAN single point with band energies, 3 runs (40 atoms, 3×3×3 k-mesh, bands at 8 k-points): 9 to 10 s each on 16 vCPUs (AMD EPYC), summing to 29 s.", "Together these used 29 vCPU-minutes."]}}